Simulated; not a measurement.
{"formula": "AuSn2P", "space_group": "R-3m", "property": "orbital make-up of the electronic states", "method": {"name": "r²SCAN, with Löwdin's projections of the states", "program": "our DFT code", "known_error": "In our tests on 61 crystals, our DFT code and VASP agreed within 0.05 eV on a centre and 1 point on a share nine times in ten, but another choice of orbitals often changes a share by 10 to 60% of itself, and typically moves a centre by 0.1 eV, or by 0.3 for an early metal's d and 0.7 for a metal's p."}, "notes": ["Our DFT code projects the states on free atoms' orbitals, made orthogonal by Löwdin's method, and our own script averages over energy, so counts and shares are approximate.", "A shell's centre is the mean energy of the middle 80% of its filled states, over all its element's atoms, and its marks are the means around their 10% and 90% points. Its count includes its share of the bonds, so a formally empty shell has one too.", "Energies are from the Fermi level, and states are counted down to −12 eV, or −17 for Sn 5s, Sn 5p and P 3p. A shell may have gaps between its marks, so its centre is a mean and needn't be a level. Weight in a distant band can pull a mark far out, and the centre too.", "Densities of states are of both spins, and are converged to about 5%, except beside narrow peaks and in dips. Those at the Fermi level are averaged over about 0.1 eV, so beside a steep edge they take in its tail.", "The rest of the states lies in shells that aren't named, such as most elements' outer s, or in no orbital, as between the atoms. Most metals' empty p shells aren't projected on, so their neighbours' counts and shares take in part of that weight.", "These states are calculated without spin–orbit coupling, which would split Au 5d and Sn 5p."], "structure": {"cell": {"a": 3.847, "c": 20.741}, "sites": [["Au", "3a", 0, 0, 0], ["Sn", "6c", 0, 0, 0.2466], ["P", "3b", 0, 0, 0.5]], "relaxed_in": "r²SCAN", "starting_structure": "a calculated one from the Alexandria database"}, "values": {"filled_shells": {"Au 5d": {"electrons_per_atom": 9.6, "centre_eV": -4.83, "lower_mark_eV": -5.9, "upper_mark_eV": -3.6}, "Sn 5s": {"electrons_per_atom": 1.6, "centre_eV": -6.81, "lower_mark_eV": -10.5, "upper_mark_eV": -1.5}, "Sn 5p": {"electrons_per_atom": 2.3, "centre_eV": -3.95, "lower_mark_eV": null, "upper_mark_eV": -0.8}, "P 3p": {"electrons_per_atom": 3.6, "centre_eV": -3.52, "lower_mark_eV": -7.8, "upper_mark_eV": -1.1}}, "states_at_the_fermi_level_per_eV_per_atom": 0.3, "mean_states_per_eV_per_atom_in_ranges_from_the_fermi_level": {"−1.5 to 0 eV": 0.37, "−0.3 to 0 eV": 0.3, "0 to 0.3 eV": 0.3, "0 to 1.5 eV": 0.37}, "shares_at_the_fermi_level_percent": {"Sn 5p": 48, "P 3p": 17, "Sn 5s": 15, "Au 5d": 5, "the rest": 14}, "states_at_the_fermi_level_per_eV_per_atom_of_its_element": {"Au 5d": 0.062, "Sn 5s": 0.089, "Sn 5p": 0.29, "P 3p": 0.21}}, "ground_state": {"method": "r²SCAN", "program": "our DFT code", "energy_above_hull_meV_per_atom": 35, "magnetic_order": "none"}, "notes_on_the_results": {"notes": ["Part of Sn 5p lies far down, among the s bands, which pull its lower mark down to −9.7 eV, so that isn't given as a value.", "Within 1.5 eV of the Fermi level the density of states, per eV and atom and averaged over about 0.1 eV, is highest (0.50) at the lower end of that range. Within 1.5 eV of the Fermi level it is lowest (0.29) at −0.05 eV."]}, "run_times": {"this_property": ["Our DFT code, r²SCAN single point with density of states (4 atoms, 11×11×11 k-mesh, 20×20×20 k-mesh for the density of states): 13 s on 16 vCPUs (AMD EPYC)."]}}